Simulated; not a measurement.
{"material": "amorphous Hf₃₇La₃₁Al₂₅Ba₇ oxide", "nominal_atomic_percent": {"Al": 9.43, "Ba": 2.64, "Hf": 13.96, "La": 11.7, "O": 62.26}, "how_its_cells_were_made": "The learned potential PET-MAD-S 1.6 cooled 6 melts of about 101 atoms (starting temperature 4200 to 4500 K) at 93 to 99 K/ps, with its pressure corrected to DFT's, to 45% of their starting temperature, and then to 300 K in a few ps. VASP, in r²SCAN+rVV10 without spin, then relaxed each glass's atoms and volume at 0 K. Springs kept the hot anions from pairing. So fast a quench leaves more disorder than a real glass has, and the composition may really crystallise or unmix.", "cell": "Number 2 of 6. One cell's values scatter about the glass's.", "atoms_in_the_cell": {"Al": 9, "Ba": 3, "Hf": 14, "La": 11, "O": 61}, "structure": {"method": "A learned potential's quench, last relaxed in r²SCAN+rVV10 by our DFT code.", "cubic_cell_side_angstrom": 11.189, "positions_angstrom": {"Al": [[6.12, 10.03, 2.28], [0.7, 4.18, 7.46], [5.15, 10.9, 4.98], [3.74, 8.35, 4.91], [4.72, 5.68, 5.99], [1.0, 5.47, 10.05], [6.45, 4.63, 8.3], [3.45, 4.56, 8.33], [2.21, 5.92, 1.38]], "Ba": [[9.0, 4.76, 10.28], [5.15, 3.55, 11.18], [3.82, 2.45, 3.29]], "Hf": [[0.74, 0.38, 2.97], [1.74, 5.64, 4.84], [10.46, 5.88, 2.11], [3.4, 8.94, 1.22], [7.82, 4.16, 2.52], [7.99, 5.27, 5.33], [11.16, 0.32, 9.04], [5.08, 10.81, 10.04], [1.01, 8.53, 3.65], [8.55, 9.93, 8.81], [10.71, 10.43, 5.72], [10.83, 2.79, 4.45], [9.08, 2.64, 7.16], [2.19, 0.67, 11.09]], "La": [[5.2, 6.34, 2.74], [8.03, 1.01, 4.09], [10.19, 7.33, 7.32], [6.02, 1.55, 7.72], [8.64, 8.5, 3.72], [8.43, 0.8, 0.51], [2.57, 1.18, 6.89], [10.98, 8.66, 0.06], [6.85, 7.64, 10.95], [3.26, 7.61, 9.43], [6.41, 8.58, 6.89]], "O": [[8.87, 3.51, 4.36], [3.57, 4.87, 4.92], [8.13, 7.22, 5.75], [1.97, 1.37, 1.74], [5.21, 8.76, 9.33], [6.76, 5.3, 1.26], [10.87, 8.32, 5.24], [2.1, 7.51, 0.52], [10.17, 10.4, 3.72], [8.88, 5.99, 3.45], [2.86, 9.96, 10.64], [8.14, 8.01, 8.66], [0.06, 4.37, 9.07], [4.13, 0.36, 8.44], [9.22, 9.67, 6.81], [4.23, 9.69, 5.86], [0.33, 4.56, 3.85], [6.82, 10.3, 5.18], [10.62, 7.95, 2.5], [2.35, 3.59, 7.41], [3.56, 8.46, 3.15], [7.74, 10.7, 2.25], [6.3, 5.17, 6.63], [2.21, 7.58, 5.19], [7.2, 2.36, 2.02], [1.44, 9.77, 1.95], [3.54, 4.88, 1.78], [0.75, 11.01, 7.22], [4.63, 1.27, 5.64], [8.45, 9.77, 10.81], [10.61, 9.57, 9.07], [11.06, 2.96, 6.56], [9.09, 4.76, 6.92], [0.64, 7.08, 9.41], [0.75, 5.27, 0.61], [0.02, 0.1, 11.07], [9.53, 4.19, 1.49], [6.76, 10.55, 8.21], [7.51, 2.14, 6.13], [10.34, 1.64, 2.86], [4.94, 3.68, 8.54], [1.48, 6.52, 2.93], [9.5, 6.82, 0.51], [5.23, 9.92, 0.77], [4.56, 7.4, 0.54], [6.47, 4.77, 4.0], [6.57, 8.31, 2.51], [5.05, 7.2, 5.18], [7.62, 3.3, 8.55], [1.41, 1.76, 4.39], [5.07, 11.07, 3.25], [6.6, 0.94, 10.31], [4.06, 1.2, 11.09], [1.39, 10.34, 4.56], [9.38, 1.1, 8.65], [3.89, 6.07, 7.51], [2.75, 5.19, 9.82], [1.61, 1.42, 9.32], [6.59, 5.73, 9.61], [9.85, 1.12, 5.62], [0.71, 5.68, 6.54]]}}, "density": {"method": "The volume that VASP's r²SCAN+rVV10 gave after the learned potential's quench.", "known_error": "It was 4% from the measured density (root mean square) in 45 oxide glasses and dense films.", "g_per_cm3": 6.71}, "thermal_conductivity": {"method": "Calculated by the harmonic theory of Allen and Feldman, in r²SCAN+rVV10 without spin, by our plane-wave PAW DFT code. That relaxed the cell's atoms again at its volume, to 0.003 eV/Å, and found its force constants by perturbation theory, at 500 eV and Γ. They were interpolated to 4×4×4 wavevectors, with the long-ranged forces of the Born charges. A mode's diffusivity sums its couplings to the others by the heat flux, and we gave that sum's delta function a Gaussian's standard deviation of 1.1 meV, which is four spacings of the lower half of the modes. The modes have Bose–Einstein statistics, and the structure is frozen at every temperature. Anharmonicity, the long free paths of sound waves, any electrons' heat and a film's interfaces are left out.", "known_error": "It usually reads low, and it failed its check on films. For about 55 bulk oxide glasses at room temperature, it gave a median 0.8 of the measured value, and 0.65 to 1.1 for eight in ten. About a quarter of those were measured as diffusivities, which we multiplied by our own heat capacities. For 19 oxide and nitride films the median was 0.8 too, but that range was 0.5 to 1.6, and it predicted the changes between one laboratory's films no better than assuming none. In–Zn and In–Ga–Zn oxides read 0.45 to 0.75, and no oxide of Hf or Zr could be checked. Other temperatures are nearly unchecked, and the cold values can be much lower still, as Si₃N₄'s was at 100 K.", "at_300_k_w_per_m_k": 0.666, "along_x_y_and_z_at_300_k_w_per_m_k": [0.692, 0.604, 0.703], "by_temperature_w_per_m_k": {"100 K": 0.346, "150 K": 0.468, "200 K": 0.558, "250 K": 0.621, "300 K": 0.666, "400 K": 0.722, "500 K": 0.752, "600 K": 0.771}}, "dielectric_response": {"method": "Perturbation theory in r²SCAN+rVV10 by our DFT code, on a shifted 2×2×2 mesh, with the ions' part from the harmonic modes at Γ. One soft mode can dominate that part in a cell.", "known_error": "These weren't themselves checked against measurements. In 356 oxide cells both constants were a median 2% above those of a method in VASP, whose static constant erred by about 25% against measured oxides. That one was 1.6 to 1.8 times too high for five of nine films with much La or Zr, and only 0.4 to 0.6 of the four highest measured constants, those of Nb₂O₅, SrTa₂O₆, LaLuO₃ and a bismuth borate.", "electronic_dielectric_constant": 3.82, "static_dielectric_constant": 21.0, "mean_born_charges_e": {"Al": 2.72, "Ba": 2.82, "Hf": 4.54, "La": 4.08, "O": -2.32}}, "run_times": ["r²SCAN+rVV10 relaxation, perturbation theory with a field and Allen–Feldman sums in our DFT code (98 atoms): 720 s on 16 vCPUs (AMD EPYC)."]}